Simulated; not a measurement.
{"title": "On β-Si₃N₄(0001) with 6.0 F and 6.0 NH per nm², one Si atom takes 1 acac in exchange for the surface's halide", "sort": "ligand exchange", "process": "A model of a step in thermal atomic layer etching. Materials and reagents are varied systematically, so this pair needn't be a known or workable etch.", "surface": "β-Si₃N₄(0001) with 6.0 F and 6.0 NH per nm². The reacting atom is one of the top Si atoms, chosen for its bonds to F. It starts with 3 N and 1 F as neighbours, of which 1 F is terminal.", "notation": "Each energy is that of its equation's right side less the left, so it's negative where energy is released. What isn't in square brackets is a gas. acac is acetylacetonate.", "series": [{"series": "On fluorides and fluorinated surfaces, a metal atom takes 1 acac in exchange for the surface's halide", "what_changes": "the surface", "here": "β-Si₃N₄(0001) with 6.0 F and 6.0 NH per nm²"}, {"series": "On β-Si₃N₄(0001) with 6.0 F and 6.0 NH per nm², one Si atom takes 1 of an anionic ligand in exchange for the surface's halide", "what_changes": "the ligand", "here": "acac"}], "method": {"slab": "The slab was cut from the bulk crystal, with five atomic planes. Its lowest layers are held at the bulk's places, and their cut bonds are capped with H. Its top was annealed with the learned potential PET-MAD-S 1.6, and r²SCAN+rVV10 then chose among several forms. For this record DFT relaxed all but the 60 held atoms of the slab's 141 (Si₄₅N₆₀H₂₇F₉), in a periodic cell of 13.16 by 13.16 Å at 120° (1.50 nm²) that is 27.5 Å high.", "dft": "Plane-wave PAW DFT in our DFT code, with a cutoff of 570 eV (around which the plane waves fade out), the Γ point alone, Gaussian smearing of 0.02 eV and a dipole correction. Each gas is one molecule in a box, at the same cutoff. Structures were converged on r²SCAN+rVV10's own forces, to 0.03 eV/Å unless a doubt says otherwise, by our optimiser, in which a learned potential only chooses the next point. Each energy is then a single point with a search for lower electronic states, magnetic ones included. The values in HSE06-D3(BJ), rev-vdW-DF2, RPBE and ωB97M-V are such single points on r²SCAN+rVV10's structures, and not those methods' own minima or saddles. RPBE has no dispersion term, so can put a state that dispersion binds, as it does a large adsorbed molecule, far too high.", "search": "Each changed surface was searched with the potential PET-MAD-S 1.6, learned from r²SCAN without spin, with D3(BJ) added, in 144 relaxations from random starts, short hot dynamics, ligands placed anew and hops of anions. Only forms in which every ligand is whole and bonded to the reacting atom, and no other metal atom has moved by over 1.6 Å, were counted. Molecules' shapes and spins were searched with the learned potential OrbMol-v2. DFT relaxed the lowest one or few of each, and its own lowest is given. A lower form may exist."}, "known_errors": ["This sort missed our check against the temperatures at which chlorosilanes and TiCl₄ begin to etch fluoride powders, which tests only an order. Over 17 cases, the energy of an atom's whole removal from one flat face in r²SCAN+rVV10 put 28 of 38 like pairs (74%) in the measured order, where the mark was 75% and chance gives 50%. Those cases rest on seven slabs, and no other ligand or sort of surface was tested.", "A search with twice the effort and another seed led DFT to a form of one of the changed surfaces over 0.1 eV lower in 11 of 46 repeated cases (by up to 1.33 eV). Those repeats were made without any deeper search. On halides, slabs with 1.5 to 2.1 times the atoms changed 12 cases' energies by 0.076 eV on average (2.1% of their mean size), and by at most 0.22. VASP, on the same structures and where it found the same total moments, changed 26 cases' energies by 0.035 eV on average (1.3% of their mean size), and by at most 0.18. A finer k-mesh changed 24 cases' energies by 0.007 eV on average (0.2% of their mean size), and by at most 0.08.", "With two or more ligands on the atom, one search alone can miss a far lower form. ", "Molecules and crystals passed our check of the changes between like cases, against measured or tabulated enthalpies, which include the vibrations that these energies lack. r²SCAN+rVV10's mean errors, with their shares of the enthalpies' mean size, were 0.17 eV (5%) for 19 sublimations of halides, 0.10 eV (9%) for 13 gaseous dimers and adducts, 0.31 eV (33%) for 9 gas reactions that each exchange two to four F for Cl (half of it from InF₃ alone) and 0.33 eV (35%) for 4 reactions that form gaseous acetylacetonates. In the first two groups its values mostly lie above the enthalpies. On r²SCAN+rVV10's structures the four shares were 4, 8, 50 and 52% in HSE06-D3(BJ); 11, 10, 39 and 46% in rev-vdW-DF2; 43, 42, 41 and 53% in RPBE; 4, 5, 35 and 24% in ωB97M-V.", "Energies are electronic ones, extrapolated to no smearing, with no zero-point, thermal or entropy terms and no spin–orbit coupling. They hold for this slab and coverage, and the slab's size wasn't varied for this case.", "These are differences between minima. No barrier was calculated, nor any decomposition of the ligands, and each gas is the one written molecule, though some would condense or form larger ones."], "values": [{"quantity": "energy to take up the last ligand from its acid", "definition": "[the starting surface] + Hacac → [the surface with 1 acac on its Si atom and 1 F fewer] + HF", "eV": {"r²SCAN+rVV10": 0.61, "HSE06-D3(BJ)": 0.48, "rev-vdW-DF2": 0.62, "RPBE": 1.39, "ωB97M-V": 0.41}, "agreement": "The 4 methods with dispersion agree on the sign, and span 0.21 eV, or 34% of r²SCAN+rVV10's value. RPBE, without dispersion, has the same sign as r²SCAN+rVV10."}, {"quantity": "energy to take up the last ligand from another reagent", "definition": "[the starting surface] + Sn(acac)₂ → [the surface with 1 acac on its Si atom and 1 F fewer] + SnF(acac)", "eV": {"r²SCAN+rVV10": 0.38, "HSE06-D3(BJ)": 0.26, "rev-vdW-DF2": 0.35, "RPBE": 0.82, "ωB97M-V": 0.26}, "agreement": "The 4 methods with dispersion agree on the sign, and span 0.12 eV, or 32% of r²SCAN+rVV10's value. RPBE, without dispersion, has the same sign as r²SCAN+rVV10."}], "states": {"about": "All of these are r²SCAN+rVV10's, unless a key names another method. An atom's number is its place in the cell, and a bonded neighbour is any atom within about 1.3 times the sum of the covalent radii. A slab's gap and edges are those of the whole thin slab at its k-points, surface states and underside included, so they aren't the material's own. The dipole is the whole cell's, and is positive where its positive end is on top. Numbers differ from state to state. Positions are those of the reacting atom, its ligands and their bonded neighbours, or of the atoms around a vacancy, with the vacuum along +z.", "each": [{"state": "the starting surface", "formula": "Si₄₅N₆₀H₂₇F₉", "bonded_neighbours_Å": {"Si85": "F133 1.59, N99 1.69, N94 1.71, N79 1.72"}, "bonds_that_tie_it_to_the_surface_Å": {"Si85": [1.69, 1.71, 1.72]}, "bader_charges_e": {"Si85": 3.27}, "gap_eV": {"r²SCAN+rVV10": 4.66, "HSE06-D3(BJ)": 5.05}, "band_edges_from_the_vacuum_eV": {"r²SCAN+rVV10": {"highest_filled": -6.26, "lowest_empty": -1.6}, "HSE06-D3(BJ)": {"highest_filled": -6.92, "lowest_empty": -1.87}}, "dipole_e_Å": -0.94, "positions_Å": "N79 2.00 1.40 11.54; Si85 1.55 2.22 12.98; N94 2.19 3.80 13.13; N99 -0.14 2.35 12.94; F133 2.05 1.40 14.25"}, {"state": "the surface with 1 acac on its Si atom and 1 F fewer", "formula": "Si₄₅C₅H₃₄N₆₀O₂F₈", "other_starts_relaxed_by_dft_lie_higher_by_eV": [0.4], "bonded_neighbours_Å": {"Si85": "O147 1.66, N99 1.69, N79 1.72, N94 1.72"}, "bonds_that_tie_it_to_the_surface_Å": {"Si85": [1.69, 1.72, 1.72]}, "ligands'_bonds_to_metal_atoms_Å": ["acac: O147–Si85 1.66"], "rise_from_its_starting_place_Å": 0.01, "bader_charges_e": {"Si85": 3.25, "O141": -1.21, "O147": -1.44, "sum over the ligands": -0.83}, "gap_eV": {"r²SCAN+rVV10": 3.25, "HSE06-D3(BJ)": 4.29}, "band_edges_from_the_vacuum_eV": {"r²SCAN+rVV10": {"highest_filled": -5.52, "lowest_empty": -2.26}, "HSE06-D3(BJ)": {"highest_filled": -6.16, "lowest_empty": -1.87}}, "dipole_e_Å": -0.31, "positions_Å": "N79 1.98 1.39 11.55; Si85 1.53 2.22 12.99; N94 2.19 3.80 13.15; N99 -0.16 2.37 12.94; O141 4.37 -0.04 14.76; C142 4.23 0.33 15.93; C143 5.28 0.02 16.95; C144 3.08 1.09 16.39; C145 2.08 1.57 15.61; C146 0.92 2.34 16.16; O147 2.06 1.35 14.30; H148 6.01 -0.67 16.54; H149 5.79 0.95 17.24; H150 4.84 -0.39 17.86; H151 3.02 1.31 17.45; H152 1.01 2.46 17.24; H153 0.86 3.33 15.70; H154 -0.01 1.81 15.93"}, {"state": "Hacac", "formula": "C₅H₈O₂", "bonded_neighbours_Å": {"H1": "O8 1.03"}, "bader_charges_e": {"H1": 0.65, "O8": -1.2}}, {"state": "HF", "formula": "HF", "bonded_neighbours_Å": {"H1": "F2 0.92"}, "bader_charges_e": {"H1": 0.72, "F2": -0.72}}, {"state": "Sn(acac)₂", "formula": "SnC₁₀H₁₄O₄", "bonded_neighbours_Å": {"Sn1": "O8 2.15, O22 2.15, O2 2.26, O16 2.26"}, "bader_charges_e": {"Sn1": 1.45, "O22": -1.25}}, {"state": "SnF(acac)", "formula": "SnC₅H₇O₂F", "bonded_neighbours_Å": {"Sn1": "F2 1.96, O9 2.13, O3 2.13"}, "bader_charges_e": {"Sn1": 1.44, "F2": -0.76, "O9": -1.25}}]}, "notes_on_the_results": {"doubts": ["The crystal's own narrow channels run straight through the slab, to its held back. Its lowest empty level lies at its back."]}, "run_times": ["r²SCAN+rVV10 relaxation in our DFT code, with the learned potential PET-MAD choosing the steps, 3 runs (141 to 154 atoms): 45 to 78 s each on 16 vCPUs (AMD EPYC).", "r²SCAN+rVV10 single point in our DFT code, with a search for lower electronic states, 3 runs (141 to 154 atoms): 74 to 167 s each on 16 vCPUs (AMD EPYC, Intel Xeon).", "search for low forms with the learned potential PET-MAD and D3(BJ) (141 atoms): 2,377 s on 32 vCPUs (Intel Xeon).", "rev-vdW-DF2 single point in our DFT code, with a search for lower electronic states, 2 runs (141 to 154 atoms): 42 to 73 s each on 16 vCPUs (AMD EPYC).", "RPBE single point in our DFT code, with a search for lower electronic states, 2 runs (141 to 154 atoms): 34 to 60 s each on 16 vCPUs (AMD EPYC).", "HSE06-D3(BJ) single point in our DFT code, with a search for lower electronic states, 2 runs (141 to 154 atoms): 16 to 18 s each on one H200.", "ωB97M-V single point in our DFT code, with a search for lower electronic states, 2 runs (141 to 154 atoms): 28 to 32 s each on one H200.", "search for low forms with the learned potential PET-MAD and D3(BJ) (154 atoms): 1,816 s on 16 vCPUs (AMD EPYC).", "search for a molecule's low forms with the learned potential OrbMol-v2, 4 runs (2 to 29 atoms): 16 to 932 s each on 8 vCPUs (AMD EPYC).", "r²SCAN+rVV10 relaxation of a molecule in our DFT code, with the learned potential OrbMol-v2 choosing the steps, 4 runs (2 to 29 atoms): 12 to 823 s each on 16 vCPUs (AMD EPYC).", "r²SCAN+rVV10 single point of a molecule in our DFT code, with a search for lower electronic states, 3 runs (2 to 16 atoms): 32 to 53 s each on 8 vCPUs (AMD EPYC).", "rev-vdW-DF2 single point of a molecule in our DFT code, with a search for lower electronic states, 3 runs (2 to 16 atoms): 18 to 34 s each on 8 vCPUs (AMD EPYC).", "RPBE single point of a molecule in our DFT code, with a search for lower electronic states, 3 runs (2 to 16 atoms): 9 to 20 s each on 8 vCPUs (AMD EPYC).", "HSE06-D3(BJ) single point of a molecule in our DFT code, with a search for lower electronic states, 3 runs (15 to 29 atoms): 13 to 19 s each on one H200.", "ωB97M-V single point of a molecule in our DFT code, with a search for lower electronic states, 3 runs (15 to 29 atoms): 21 to 29 s each on one H200.", "HSE06-D3(BJ) single point of a molecule in our DFT code, with a search for lower electronic states (2 atoms): 19 s on 8 vCPUs (AMD EPYC).", "ωB97M-V single point of a molecule in our DFT code, with a search for lower electronic states (2 atoms): 66 s on 8 vCPUs (AMD EPYC).", "r²SCAN+rVV10 single point of a molecule in our DFT code, with a search for lower electronic states (29 atoms): 47 s on 16 vCPUs (AMD EPYC).", "rev-vdW-DF2 single point of a molecule in our DFT code, with a search for lower electronic states (29 atoms): 32 s on 16 vCPUs (AMD EPYC).", "RPBE single point of a molecule in our DFT code, with a search for lower electronic states (29 atoms): 17 s on 16 vCPUs (AMD EPYC)."]}